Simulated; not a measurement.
{"formula": "CoSb2O4", "space_group": "P4_2/m", "property": "magnetic ground state among collinear orders", "method": {"name": "r²SCAN+U (U = 2.3 eV on Co)", "program": "dft", "known_error": "On oxides and halides with a U in our tests, it told rightly whether a magnet has a net moment or is an antiferromagnet in 158 of 184, missed measured ordered moments by 0.3 μB on average, and gave an order to 10 of 11 that really have none. Its competing phases and elements may have used one too. Put on one zero, their energies agreed within 0.13 meV per atom in nine of ten, but about one magnetic run in fifty ended in another state."}, "notes": ["The moments are spins alone, and a site's is that within a sphere whose radius is about 0.4 of its atom's shortest bond.", "A label such as O2 counts that element's sites, in the structure's order.", "The values with spin–orbit coupling rest on a further run, with no atom moved and the spins started along c. All the others leave it out.", "In our tests on oxides, the gap in r²SCAN with a U missed measured ones by 0.5 eV on average, and was about as often too wide as too narrow.", "With a U, an order of the d orbitals can distort a crystal far more than it really does."], "caution": "Some of these results are doubtful; see the notes after them.", "values": {"magnetic_order": "antiferromagnetic", "kind_of_order_is_decided_in_this_method": true, "net_moment_μB_per_formula_unit": 0.0, "site_moments_μB": {"Co": [2.61, -2.61], "O2": [0.06, -0.06], "O1": [0.07, -0.07]}, "with_spin_orbit": {"sizes_of_spin_moments_μB": {"Co": 2.61}}, "without_it_on_the_same_k_points": {"sizes_of_spin_moments_μB": {"Co": 2.61}}, "list_of_orders": [{"order": "the ground state's order (spins opposed in none of the Co–Co pairs at 2.93 Å, none at 3.03 Å and all at 6.04 Å)", "energy_meV_per_magnetic_atom": -4.8}, {"order": "spins opposed in none of the Co–Co pairs at 2.93 Å, none at 3.03 Å and half at 6.04 Å", "energy_meV_per_magnetic_atom": -2.4}, {"order": "spins opposed in none of the Co–Co pairs at 2.93 Å, all at 3.03 Å and half at 6.04 Å", "energy_meV_per_magnetic_atom": -0.1}, {"order": "parallel spins", "energy_meV_per_magnetic_atom": 0}, {"order": "spins opposed in all of the Co–Co pairs at 2.93 Å, none at 3.03 Å and half at 6.04 Å", "energy_meV_per_magnetic_atom": 3.3}]}, "structure": {"cell": {"a": 8.542, "c": 5.962}, "sites": [["Co", "4i", 0, 0.5, 0.246], ["Sb", "4j", 0.165, 0.1722, 0], ["Sb", "4j", 0.3348, 0.6784, 0], ["O", "4j", 0.1384, 0.3985, 0], ["O", "4j", 0.3616, 0.904, 0], ["O", "8k", 0.1771, 0.6799, 0.2483]], "relaxed_in": "r²SCAN+U (U = 2.3 eV on Co)", "starting_structure": "a calculated one from the Materials Project"}, "measured": ["The measured magnetic order is antiferromagnetic, in a C-type pattern, by neutron diffraction, on a powder, at low temperature (De Laune and Greaves, Journal of Solid State Chemistry, 2012).", "The measured ordered moment of its Co atoms is 3.73 μB (quoted by Cumby, thesis, 2014).", "A real order can be non-collinear, or repeat over a longer distance than any of the few arrangements that are calculated.", "An ordered moment that is measured by neutrons includes the orbital part, and in an antiferromagnet is lowered by zero-point fluctuations of the spins, while a calculated one is the spin within a sphere."], "ground_state": {"method": "r²SCAN+U", "program": "dft", "energy_above_hull_meV_per_atom": 0}, "notes_on_the_results": {"notes": ["By their coarse meshes of k-points, the list's energies can be several meV off.", "The crystal's structure is within 0.1 Å of space group P4_2/mbc.", "The crystal's relaxation began in space group P4_2/mbc with 28 atoms in the primitive cell, and didn't keep that symmetry.", "Spins are parallel out to 5.96 Å, and opposed in all of the Co–Co pairs at 6.04 Å and in all at 6.74 Å. The spins form alternating (100) layers, 4.3 Å apart.", "This is the lowest state found from ten collinear starts. The list's distances and energies, per Co, are from rougher runs with fewer k-points, on the structure relaxed from parallel spins. With the full k-points, and relaxed only where that promised a gain, this state lies 4.8 meV per Co below parallel spins. Relaxing this order promised next to no gain, so its structure is the one to which the parallel start relaxed. The list leaves out further states, from +2.5 up.", "The electrons with a U may settle in several states, and this is the lowest that a search found in this cell. The orbitals with a U have less symmetry than the starting structure, and the atoms were free to follow. A run that starts from free atoms' orbitals, with high parallel spins, ends instead in a metal. Before DFT's relaxation, which may have begun from a structure that a learned potential had relaxed, that lies 109 meV per atom above the lowest state that a search of the orbitals finds."]}}